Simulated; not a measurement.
{"formula": "AuAlS2", "space_group": "C2/c", "property": "one free layer's structure and bands, and the energy to peel it off the crystal", "method": {"name": "r²SCAN+rVV10, with HSE06 for the gap that is marked so", "program": "dft", "known_error": "In our tests its exfoliation energies lay within the wide scatter of measurements for three crystals and 35% under the one measurement for a fourth, the gaps of 11 monolayers were on average a fifth narrower than tunnelling spectra give on a substrate (which itself narrows them), and the ionisation energies of three dichalcogenides were within 0.15 eV of the usual values on a substrate, so that with the narrow gaps their affinities came out 0.4 to 0.6 eV too large, while wide-gap BN's ionisation energy was 1.5 eV too small. Those tests were all without HSE06."}, "notes": ["Here k is in the reciprocal vectors of the layer's cell.", "The layer's other figures leave out spin–orbit coupling.", "The shortest contact between the crystal's layers is S–S.", "The layer was relaxed with about 14 Å of vacuum between its images, keeping its symmetry, and wasn't tested for distortions or unstable vibrations. Its cell is converged to about 0.3% by its stress, with any steps made between relaxations in fixed cells.", "The space group and the ground state are the bulk crystal's, as are the sizes of the errors in the later notes, though their warnings about the method hold for the layer too.", "The remaining notes are on the crystal's structure and ground state.", "The gap in r²SCAN+rVV10 is typically 20 to 30% too narrow, by our tests.", "With spin–orbit coupling a gap in r²SCAN+rVV10 is usually too narrow, so it needn't be nearer the real one than the gap without."], "caution": "Some of these results are doubtful; see the notes after them.", "structure": {"free_layer": {"layer_group_in_its_standard_setting": "cmme", "cell": {"a": 5.92, "b": 7.425, "gamma": 113.49}, "columns": ["element", "x", "y", "height_Å"], "atoms": [["Au", 0.25, 0.5, -0.887], ["Au", 0.75, 0.5, 0.887], ["Al", 0.25, 0.0, 0.0], ["Al", 0.75, 0.0, 0.0], ["S", 0.0837, 0.1674, -1.275], ["S", 0.4163, 0.8326, -1.275], ["S", 0.5837, 0.1674, 1.275], ["S", 0.9163, 0.8326, 1.275]], "relaxed_in": "r²SCAN+rVV10"}, "bulk_crystal": {"cell": {"a": 7.744, "b": 10.237, "c": 5.894, "beta": 120.46}, "sites": [["Au", "4e", 0, 0.0834, 0.25], ["Al", "4e", 0, 0.4859, 0.25], ["S", "8f", 0.1714, 0.3758, 0.6325]], "relaxed_in": "r²SCAN+rVV10", "starting_structure": "a calculated one from the Alexandria database"}}, "values": {"exfoliation_energy_meV_per_Å2": 12.8, "exfoliation_energy_meV_per_atom": 63, "layer_band_gap_eV": 3.32, "layer_gap_is_direct": true, "layer_valence_top_at": "k = (0, 0.5)", "layer_conduction_bottom_at": "k = (0, 0.5)", "layer_band_gap_hse06_eV": 4.08, "layer_band_gap_with_spin_orbit_eV": 3.2, "layer_ionisation_energy_eV": 6.49, "layer_electron_affinity_eV": 3.17, "layer_magnetic_order": "none", "layer_thickness_between_outermost_nuclei_Å": 2.55, "layer_strain_when_freed_percent": {"least": -6.0, "greatest": 9.0}, "layer_spacing_in_the_crystal_Å": 5.12, "shortest_contact_between_layers_Å": 3.53}, "ground_state": {"method": "r²SCAN+rVV10", "program": "dft", "energy_above_hull_meV_per_atom": 159, "magnetic_order": "none"}, "notes_on_the_results": {"notes": ["Where the edges lie is less sure than the gap, since other valleys may come close.", "In HSE06, by the DFT code, at the same positions and without spin–orbit coupling, the layer's gap is 4.08 eV, direct or nearly so. The crystal's gap in HSE06 is 3.61 eV.", "In the DFT code's r²SCAN+rVV10, the layer's gap is 3.20 eV with spin–orbit coupling and 3.32 eV without.", "The remaining notes are on the crystal's structure and ground state.", "The crystal's relaxation began in space group P-1 with 8 atoms in the primitive cell, and ended within 0.03 Å of the higher symmetry of space group C2/c.", "The crystal lies 159 meV per atom above another structure of this formula, one from OQMD in space group R-3m."]}, "run_times": {"this_property": ["r²SCAN+rVV10 single point, 9 runs (8 atoms): from 12 s (96 k-points) to 17 s (16 k-points, cell with vacuum) on 4 vCPUs (Intel Xeon), summing to 2.1 min.", "r²SCAN+rVV10 relaxation in a fixed cell, 10 runs (8 atoms, 16 k-points, cell with vacuum): from 7 s to 20 s (both of those: 5 steps) on 16 vCPUs (Intel Xeon), summing to 1.9 min.", "r²SCAN+rVV10 single point with band energies, 2 runs (8 atoms, 16 k-points, bands at 31 k-points, cell with vacuum): 10 s each on 16 vCPUs (Intel Xeon).", "r²SCAN+rVV10 single point with band energies, 2 runs (8 atoms, 16 k-points, bands at 10 k-points, cell with vacuum): 18 to 22 s each on 4 vCPUs (Intel Xeon).", "HSE06 single point (8 atoms, 12 k-points): 14 s on 32 vCPUs (Intel Xeon).", "HSE06 single point with band energies (8 atoms, 60 k-points, bands at 4 k-points): 16 s on 16 vCPUs (Intel Xeon).", "r²SCAN+rVV10+SOC single point with band energies, 2 runs (8 atoms, 12 k-points): 16 s (bands at 9 k-points) and 29 s (with a search for the band edges over many further k-points) on 16 vCPUs (Intel Xeon).", "Together these used 71 vCPU-minutes."]}}